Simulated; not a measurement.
{"formula": "CuMg(SeO3)2", "space_group": "C2/m", "property": "electric field gradients and quadrupole couplings", "method": {"name": "r²SCAN+U (U = 3 eV on Cu)", "program": "dft", "known_error": "In our tests on 74 crystals, none a known magnet or with a U, 83 quadrupole couplings lay typically 10% from the measured ones, but small ones can be far off, and in four salts with nearly degenerate d orbitals Fe's Mössbauer splittings were mostly 1.6 to 3 times too large."}, "notes": ["The gradients are for atoms at rest. Vzz is the tensor's principal value of largest size. A coupling is the size of eQVzz/h, for the isotope's tabulated quadrupole moment Q (Stone, IAEA, INDC(NDS)-0833, 2021). A site's number counts its element's sites in the structure's order.", "The gradients are those of the magnetic state, whose order, uneven filling of the orbitals or slight distortion can give a site a gradient or an asymmetry that the structure's symmetry forbids. Where it makes a site's atoms differ, the largest is given. An NQR line leaves out the hyperfine field of that order, which would split it.", "The remaining notes are on the crystal's structure and ground state.", "In our tests on ten oxides and oxychlorides of divalent Cu, the gap in r²SCAN with a U missed measured ones by 0.4 eV on average, and was from 1.0 too narrow to 0.4 too wide.", "r²SCAN+U can choose the wrong magnetic order, or give one to a crystal that really has none."], "caution": "The crystal's structure or ground state is in some doubt; see the notes after the results.", "values": {"sites": {"Cu": {"Vzz_1e21_V_per_m2": -8.14, "asymmetry": 0.03, "Vzz_axis": "at 89° to its shortest bond (to O)", "isotope": "63Cu", "quadrupole_coupling_size_MHz": 43.3, "highest_NQR_line_MHz": 21.6}, "Mg": {"Vzz_1e21_V_per_m2": -1.48, "asymmetry": 0.67, "isotope": "25Mg", "quadrupole_coupling_size_MHz": 7.13, "highest_NQR_line_MHz": 1.99}, "Se": {"Vzz_1e21_V_per_m2": -34.5, "asymmetry": 0.19}, "O1": {"Vzz_1e21_V_per_m2": 14.8, "asymmetry": 0.09, "isotope": "17O", "quadrupole_coupling_size_MHz": 9.16, "highest_NQR_line_MHz": 2.74}, "O2": {"Vzz_1e21_V_per_m2": 13.3, "asymmetry": 0.51, "isotope": "17O", "quadrupole_coupling_size_MHz": 8.21, "highest_NQR_line_MHz": 2.35}}}, "structure": {"cell": {"a": 8.267, "b": 5.293, "c": 6.215, "beta": 93.52}, "sites": [["Cu", "2a", 0, 0, 0], ["Mg", "2c", 0, 0, 0.5], ["Se", "4i", 0.3449, 0, 0.7924], ["O", "4i", 0.2446, 0, 0.5573], ["O", "8j", 0.0215, 0.2484, 0.2314]], "relaxed_in": "r²SCAN+U (U = 3 eV on Cu)", "starting_structure": "a calculated one from the Open Quantum Materials Database"}, "ground_state": {"method": "r²SCAN+U", "program": "dft", "energy_above_hull_meV_per_atom": 41, "magnetic_order": "antiferromagnetic"}, "notes_on_the_results": {"notes": ["By Löwdin's projections, Cu's d orbitals hold 9.29 electrons, and dxy + dx²−y² − (dxz + dyz)/2 − dz² is −0.61, with z along the axis of Vzz. These counts move charge from anions to cations, so they compare only between sites with like neighbours, and to about 0.03 electron. A positive imbalance makes Vzz more positive, but uneven p orbitals, which aren't counted, often outweigh it.", "The remaining notes are on the crystal's structure and ground state.", "The electrons with a U may settle in several states, and this is the lowest that a search found in this cell."]}, "run_times": {"this_property": ["r²SCAN+U single point with electric field gradients (20 atoms, 144 k-points, spin-polarised): 24 s on 16 vCPUs (AMD EPYC).", "r²SCAN+U single point (20 atoms, 144 k-points, spin-polarised): 37 s on 16 vCPUs (AMD EPYC).", "Together these used 16 vCPU-minutes."]}}